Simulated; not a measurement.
{"formula": "Na2Mg(CO3)2", "space_group": "R-3", "property": "Seebeck coefficient against doping and temperature", "of": {"carriers": "electrons"}, "method": {"name": "Boltzmann equation at a constant relaxation time, on r²SCAN's bands with spin–orbit coupling", "program": "The DFT code and BoltzTraP2 26.3.1", "known_error": "In our only tests with gaps over 1 eV in r²SCAN, on three oxides and TiCoSb, whose gaps reach 2.2 eV, it fell short of all 14 measured coefficients, typically by a third."}, "notes": ["BoltzTraP2 interpolated the bands from 112 k-points that symmetry leaves distinct, and misses further points near the edges by about 1 meV.", "Each mass is that of one parabolic band with as many electrons and the same conductivity or Seebeck coefficient.", "The values without an axis are for grains of all orientations side by side.", "While one sign of carrier conducts, the coefficient depends on how the relaxation time changes with energy, and not on its length. The second set of values has scattering in proportion to the density of states, which in doped crystals missed measurements by more, nearly always falling short, and sometimes had the wrong sign.", "The highest power factor is sought among the dopings of 10¹⁷ to 10²¹ per cm³ that give the coefficient the carriers' own sign, and leave the Fermi level within 0.5 eV of the gap.", "Doping only moves the Fermi level in the static crystal's bands, which is crude at 10²¹ per cm³. Phonon drag and polarons are left out, and whether the crystal can be so doped or so heated isn't calculated.", "The remaining notes are on the crystal's structure and ground state.", "The gap in r²SCAN is typically 20 to 30% too narrow, by our tests."], "structure": {"cell": {"a": 4.929, "c": 16.25}, "sites": [["Na", "6c", 0, 0, 0.1979], ["Mg", "3a", 0, 0, 0], ["C", "6c", 0, 0, 0.4097], ["O", "18f", 0.0432, 0.451, 0.2556]], "relaxed_in": "r²SCAN", "starting_structure": "a measured one from the Crystallography Open Database"}, "values": {"net_doping_per_cm3": [1e+18, 1e+19, 1e+20, 1e+21], "seebeck_coefficient_microvolt_per_K": {"300 K": [-523, -326, -146, -41], "600 K": [-616, -418, -227, -79], "900 K": [-670, -472, -278, -109]}, "seebeck_coefficient_with_scattering_by_density_of_states_microvolt_per_K": {"300 K": [-470, -276, -106, -13], "600 K": [-560, -363, -175, -36], "900 K": [-612, -414, -221, -61]}, "seebeck_coefficient_by_axis_microvolt_per_K": {"a": {"300 K": [-524, -328, -148, -44], "600 K": [-618, -421, -230, -84], "900 K": [-675, -477, -283, -115]}, "c": {"300 K": [-520, -323, -142, -27], "600 K": [-605, -407, -215, -52], "900 K": [-649, -451, -255, -75]}}, "conductivity_over_relaxation_time_1e18_per_ohm_m_s": {"300 K": [0.023, 0.22, 2.2, 19], "600 K": [0.021, 0.21, 2.1, 18], "900 K": [0.02, 0.2, 1.9, 17]}, "conductivity_over_relaxation_time_by_axis_1e18_per_ohm_m_s": {"a": {"300 K": [0.027, 0.27, 2.6, 23], "600 K": [0.025, 0.25, 2.5, 22], "900 K": [0.024, 0.24, 2.4, 21]}, "c": {"300 K": [0.014, 0.14, 1.4, 9.7], "600 K": [0.013, 0.13, 1.2, 8.7], "900 K": [0.011, 0.11, 1.1, 7.7]}}, "fermi_level_above_the_conduction_band_bottom_eV": {"300 K": [-0.09, -0.03, 0.05, 0.26], "600 K": [-0.24, -0.12, 0.01, 0.24], "900 K": [-0.41, -0.23, -0.04, 0.22]}, "conductivity_mass_in_electron_masses": {"300 K": [1.2, 1.3, 1.3, 1.5], "600 K": [1.3, 1.3, 1.4, 1.6], "900 K": [1.4, 1.4, 1.5, 1.7]}, "seebeck_mass_in_electron_masses": {"300 K": [1.3, 1.3, 1.3, 1.4], "600 K": [1.3, 1.3, 1.3, 1.4], "900 K": [1.3, 1.3, 1.3, 1.3]}, "highest_power_factor_over_relaxation_time_1e10_W_per_m_K2_s": {"300 K": 4.7, "600 K": 13, "900 K": 22}, "doping_at_that_power_factor_per_cm3": {"300 K": 1e+20, "600 K": 4e+20, "900 K": 5e+20}, "seebeck_coefficient_at_that_power_factor_microvolt_per_K": {"300 K": -131, "600 K": -135, "900 K": -149}, "gap_of_these_bands_eV": 5.28}, "ground_state": {"method": "r²SCAN", "program": "dft", "energy_above_hull_meV_per_atom": 0, "magnetic_order": "none"}, "notes_on_the_results": {"notes": ["The bands have a gap of 5.28 eV, against a gap of 5.28 eV without spin–orbit coupling.", "Within 0.3 eV of their bottom, the conduction bands have minima at Γ (one valley)."]}, "run_times": {"this_property": ["r²SCAN+SOC single point with band energies, 2 runs (11 atoms, 98 k-points): 8 s (bands at 78 k-points) and 9 s (bands at 74 k-points) on 16 vCPUs (AMD EPYC).", "BoltzTraP2, band interpolation and Boltzmann transport (11 atoms, 8 bands, 112 irreducible k-points): 8 s on 4 vCPUs (Intel Xeon).", "BoltzTraP2, band interpolation and search for valleys (11 atoms, 8 bands, 112 irreducible k-points): 2 s on 4 vCPUs (Intel Xeon).", "Together these used 5.2 vCPU-minutes."]}}